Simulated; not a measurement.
{"formula": "CaAlSiN3", "space_group": "Cc", "property": "an insulator's gap by self-consistent GW, with excitons in the screening", "method": {"name": "QSGW with the vertex, starting from the crystal as relaxed in r²SCAN", "program": "VASP 6.6.1; our DFT code", "as_run": ["QSGW with the vertex, by VASP on top of our DFT code's G₀W₀, on the structure that r²SCAN relaxed in our DFT code, without spin–orbit coupling or phonons. Starting from HSE06, the levels and orbitals are iterated in both G and the screening, first plainly and then with the attraction between electrons and holes in the screening."], "by_quantity": ["band gap, least direct gap: QSGW with the vertex"], "in_general": "Quasiparticle self-consistent GW, with a vertex that adds the attraction between electrons and holes to its screening, and so removes most of plain QSGW's excess. A like method missed measured gaps by 0.3 eV on average over 101 crystals (Großmann and colleagues, 2025). Spin–orbit coupling and phonons, which both narrow gaps, are left out. Our DFT code calculates the first step and VASP the further cycles. Our own scripts extrapolate the first step in plane waves and k-points, add the cycles' change, corrected for their coarse mesh, and interpolate onto denser bands.", "caveats": ["The vertex's step is from 16 k-points, with 30 filled bands and 20 empty ones. The numerical error is about ±0.36 eV, its largest part from the vertex's bands and cycles.", "Those differ slightly, which adds to the error of any difference between the runs, and can by itself fail a check.", "Al and Si are usually mixed on one site. Here they are ordered, in Cc."]}, "notes": ["QSGW with the vertex, by VASP on top of our DFT code's G₀W₀, on the structure that r²SCAN relaxed in our DFT code, without spin–orbit coupling or phonons. Starting from HSE06, the levels and orbitals are iterated in both G and the screening, first plainly and then with the attraction between electrons and holes in the screening.", "The attraction between electrons and holes makes the electrons screen more strongly, and that is what narrows the gap."], "structure": {"cell": {"a": 9.85, "b": 5.648, "c": 5.041, "beta": 90.12}, "sites": [["Ca", "4a", 0, 0.1874, 0], ["Al", "4a", 0.1765, 0.3407, 0.4675], ["Si", "4a", 0.3278, 0.1569, 0.9725], ["N", "4a", -0.0051, 0.2535, 0.5072], ["N", "4a", 0.2164, 0.3604, 0.1046], ["N", "4a", 0.2921, 0.1157, 0.6307]], "relaxed_in": "r²SCAN", "starting_structure": "a guess, made by putting its elements into the structure of NaSi2N3 from the Materials Project"}, "values": {"band_gap_by_QSGW_with_the_vertex_in_eV": 6.19, "least_direct_gap_by_QSGW_with_the_vertex_in_eV": 6.23}, "notes_on_the_results": {"notes": ["Band gap by QSGW with the vertex: 6.19 eV, indirect, from a point near k = (0, 0, 0.17) to Γ. At their nearest, the two edges' k-points lie 0.21 Å⁻¹ apart. The least direct gap is 6.23 eV, at Γ. Here k is in the reciprocal axes of the conventional cell.", "Between the two edge states HSE06 gives a gap of 4.73 eV, one step of GW from it gives 5.91, QSGW gives 6.52 and QSGW with the vertex gives 6.19."], "on_the_method": {"uncertainty_of_the_calculation": {"band gap": "0.36 eV"}}}, "run_times": {"this_calculation": ["Our DFT code, G₀W₀@HSE06 quasiparticle energies with their ground state (12 atoms, 18 k-points, 350 bands, 100 eV screening cutoff): 51 s on 4 vCPUs (AMD EPYC).", "Our DFT code, G₀W₀@HSE06 quasiparticle energies with their ground state (12 atoms, 48 k-points, 350 bands, 100 eV screening cutoff): 49 s on 16 vCPUs (AMD EPYC).", "Our DFT code, G₀W₀@r²SCAN quasiparticle energies with their ground state (12 atoms, 6 k-points, 350 bands, 100 eV screening cutoff): 11 s on 4 vCPUs (AMD EPYC).", "Our DFT code, G₀W₀@r²SCAN quasiparticle energies with their ground state, 2 runs (12 atoms, 6 k-points): 68 s (383 bands, 105 eV screening cutoff) and 2.4 min (715 bands, 165 eV screening cutoff) on 4 vCPUs (AMD EPYC).", "Our DFT code, G₀W₀@r²SCAN quasiparticle energies with their ground state (12 atoms, 6 k-points, 1,375 bands, 260 eV screening cutoff): 4.0 min on 16 vCPUs (AMD EPYC).", "Our DFT code, r²SCAN single point with band energies (12 atoms, 72 k-points, bands at 15 k-points): 6 s on 4 vCPUs (AMD EPYC)."]}}